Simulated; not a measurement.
{"formula": "CeNd2PmN4", "space_group": "P2/m", "property": "band gap", "method": {"name": "HSE06, without phonons or spin–orbit coupling", "program": "our DFT code", "known_error": "In our tests HSE06 left no gap in two magnets that are measured to have one of about 1 eV or more."}, "notes": ["The calculation keeps the crystal's symmetry, so it could miss a gap that needs orbitals or charges to order, or atoms to pair.", "The remaining notes are on the crystal's structure and ground state.", "Nd and Pm are calculated as trivalent, with their 4f electrons held in the core, so those moments and levels are left out. Their PAW files are pslibrary's, regenerated with an added f projector that was set by agreement with VASP.", "r²SCAN leaves the 4f electron of trivalent Ce at the Fermi level, which can make an insulator a metal. A partly filled 4f shell has several states in r²SCAN, and a calculation can end in one that is up to 0.1 eV per atom above the lowest."], "caution": "Some of these results are doubtful; see the notes after them.", "structure": {"cell": {"a": 6.255, "b": 3.618, "c": 6.258, "beta": 109.34}, "sites": [["Ce", "1a", 0, 0, 0], ["Nd", "1f", 0, 0.5, 0.5], ["Nd", "1g", 0.5, 0, 0.5], ["Pm", "1e", 0.5, 0.5, 0], ["N", "2m", 0.2464, 0, 0.757], ["N", "2n", 0.2432, 0.5, 0.2414]], "relaxed_in": "r²SCAN", "starting_structure": "a calculated one from the Alexandria database"}, "values": {"band_gap_eV": 0.0, "sizes_of_the_largest_moments_within_atomic_spheres_μB": {"Ce": 0.7}}, "ground_state": {"method": "r²SCAN", "program": "our DFT code", "energy_above_hull_meV_per_atom": 4, "band_gap_eV": 0.0, "magnetic_order_without_the_4f_moments_of_Nd_and_Pm": "ferromagnetic", "kind_of_order_is_decided_in_this_method": false}, "notes_on_the_results": {"notes": ["Neither spin has a gap at the Fermi level in HSE06.", "HSE06's state is the lower of two that were found with the d or f orbitals filled differently, by 9 meV per atom.", "HSE06's run for the gap ends with other moments than the ground state's: the net moment per formula unit goes from 0.47 to 0.82 μB.", "The remaining notes are on the crystal's structure and ground state.", "The magnetic order is undecided, since the lowest states are too close to rank with confidence. DFT often gives a metal weak moments, outside its 4f shells, that the real one lacks, so this one's may not be real. In the real crystal, ordered 4f spins can induce such weak moments, and set their order."]}, "run_times": {"this_property": ["Our DFT code, HSE06 single point with band energies, 2 runs (8 atoms, 120 k-points, bands at 9 k-points, spin-polarised): 7.7 to 12 min each on 16 vCPUs (Intel Xeon).", "Our DFT code, PBEsol+U single point, 3 runs (8 atoms, 16 k-points, spin-polarised): 13 s to 1.9 min each on 4 vCPUs (Intel Xeon), summing to 2.7 min.", "Our DFT code, PBEsol+U search for the lowest filling of the orbitals (8 atoms, 16 k-points, spin-polarised, light settings): 2.4 min on 4 vCPUs (Intel Xeon).", "Together these used 5.6 vCPU-hours."]}}